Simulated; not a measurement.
{"formula": "HfTiCu2Ge4", "space_group": "P4mm", "property": "optical response and colour of a metal", "method": {"name": "r²SCAN", "program": "dft", "known_error": "In our tests on 21 metals, its reflectance near 633 nm missed the measured one by 4 percentage points in the median, but by 19 to 28 in copper, TiN and AuAl₂, and in an earlier test by 38 in VN."}, "notes": ["The spectrum is that of independent particles, without local fields or spin–orbit coupling. The free electrons' damping isn't calculated, but taken as 0.1 eV. The transitions between bands are smeared by 0.1 eV, and their lifetimes, which would smooth peaks and dips, are left out.", "A reflectance is a flat surface's at normal incidence, and the colour is that of its mirror reflection in daylight. They and ε are means over polarisations. The film is free-standing and has that mean ε, and the sunlight is AM1.5G. The sphere is far smaller than the wavelength, and a value for a range is a mean over photon energy.", "r²SCAN puts the filled d bands of Cu too high, so any transitions from them begin too low, in a true metal by some tenths of an eV.", "The lowest plasmon is taken as the first energy at which ε₁ rises through zero with an ε₂ under 2, or under 5 if that zero is sharp. The strongest peak of energy loss can lie far higher. Over 8 eV ε₁ often grazes zero, so the plasmon can be many eV wide, and another zero could have counted. Its energy hasn't been tested against measurement."], "values": {"unscreened_plasma_energy_of_free_electrons_eV": 4.29, "least_unscreened_plasma_energy_over_polarisations_eV": 3.51, "polarisation_of_plasmon_and_onset": "across c", "lowest_plasmon_eV": 18.04, "interband_onset_eV": null, "reflectance_percent": {"450 nm": 51, "550 nm": 56, "633 nm": 54, "650 nm": 54}, "permittivity_at_633_nm": {"ε1": 3.7, "ε2": 24}, "interband_ε2": {"0.5 eV": 43, "0.75 eV": 28, "1 eV": 28, "1.25 eV": 38, "1.5 eV": 33, "2 eV": 25, "3 eV": 18, "5 eV": 11}, "colour_CIELAB": {"L*": 79, "a*": -2, "b*": 3, "C*": 4}, "sunlight_absorbed_by_an_opaque_piece_percent": 41, "daylight_through_a_10_nm_film_percent": 19, "width_of_hyperbolic_range_eV": 0.0, "absorption_of_a_small_sphere_in_water_um2_per_um3": {"400 to 700 nm": 12, "700 to 1350 nm": 4.2}, "mean_interband_ε2_from_800_to_2500_nm": 32}, "structure": {"cell": {"a": 3.723, "c": 8.948}, "sites": [["Hf", "1a", 0, 0, 0], ["Ti", "1b", 0.5, 0.5, 0.4712], ["Cu", "2c", 0.5, 0, 0.7283], ["Ge", "1a", 0, 0, 0.5486], ["Ge", "1b", 0.5, 0.5, 0.9084], ["Ge", "2c", 0.5, 0, 0.2435]], "relaxed_in": "r²SCAN", "starting_structure": "a calculated one from the Open Quantum Materials Database"}, "ground_state": {"method": "r²SCAN", "program": "dft", "energy_above_hull_meV_per_atom": 14, "magnetic_order": "none"}, "notes_on_the_results": {"notes": ["The free electrons' plasma energy is 4.29 eV (4.6 across c and 3.5 along c). The plasmon is given for light polarised across c, where the crystal conducts best. That polarisation's ε₁ first rises through zero at 0.92 eV, but with an ε₂ of 28 that is too damped to count as a plasmon. The lowest zero that is sharp, or has little loss, is the plasmon at 18.04 eV.", "Up to 8 eV, the mean ε₂ of the transitions between bands has a local peak of 39 at 1.2 eV. For light polarised across c, the ε₂ of the transitions between bands is already over 1 at 0.3 eV, the lowest energy that is looked at, so no onset is given. A clear window, in which it stays under 1 just above the plasmon, is looked for only where the plasmon lies under 5 eV.", "At 633 nm, depending on the polarisation, it reflects 53% across c and 57% along c, a contrast of 4 points.", "The absorption of a small sphere of it in water has no strong, clear peak between 0.5 and 5 eV, but rises to 48 μm² per μm³ by 5 eV. The sphere's plasmon needs ε₁ near −3.5 and a small ε₂.", "From 1.30 eV to 1.78 eV, ε₁ is negative for one polarisation and positive for another, and that is the widest of several such stretches. But to count as hyperbolic it has to be larger in size than ε₂ in both, and no such range is 0.05 eV wide. Within that stretch it comes nearest at 1.62 eV, where ε is −3.2 + 28i across c and 4.5 + 37i along c."]}, "run_times": {"this_property": ["r²SCAN single point with independent-particle optics (8 atoms, 486 k-points, 115 bands, k·p interpolation between the k-points): 83 s on 4 vCPUs (AMD EPYC)."]}}